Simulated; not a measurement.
{"formula": "Ir3InAl2", "space_group": "P4/mmm", "property": "Mössbauer parameters", "of": {"nucleus": "193Ir"}, "method": {"name": "r²SCAN", "program": "dft", "known_error": "These runs use's own PAW data, which differ from the ground state's."}, "notes": ["Spin–orbit coupling is left out, which can move the gradients at and beside Ir and In. In our tests it moved some heavy elements' by next to nothing, and Bi's in Bi₂Se₃ by over half."], "caution": "Some of these results are doubtful; see the notes after them.", "structure": {"cell": {"a": 2.979, "c": 9.847}, "sites": [["Ir", "1a", 0, 0, 0], ["Ir", "2g", 0, 0, 0.3039], ["In", "1d", 0.5, 0.5, 0.5], ["Al", "2h", 0.5, 0.5, 0.1566]], "relaxed_in": "r²SCAN", "starting_structure": "a calculated one from the Alexandria database"}, "values": {"sites": {"Ir1": {"isomer_shift_mm_per_s": -0.48, "quadrupole_splitting_mm_per_s": 0.66, "Vzz_1e21_V_per_m2": 4.29, "asymmetry": 0, "Vzz_axis": "along c"}, "Ir2": {"isomer_shift_mm_per_s": -0.83, "quadrupole_splitting_mm_per_s": 1.51, "Vzz_1e21_V_per_m2": 9.81, "asymmetry": 0, "Vzz_axis": "along c"}}, "mean_isomer_shift_mm_per_s": -0.71}, "ground_state": {"method": "r²SCAN", "program": "dft", "energy_above_hull_meV_per_atom": 17, "magnetic_order": "none"}, "notes_on_the_results": {"notes": ["The parameters are for atoms at rest. Velocities are for the γ ray of 73 keV. The splitting has the sign of eQVzz, for the ground level's tabulated quadrupole moment Q of +751 mb (Stone, IAEA, INDC(NDS)-0833, 2021). A site's number counts its element's sites in the structure's order.", "At Ir1, a coarser mesh of k-points changes the quadrupole splitting by 0.05 mm/s.", "By Löwdin's projections in the DFT code, Ir1's d orbitals hold 8.20 electrons, and dxy + dx²−y² − (dxz + dyz)/2 − dz² is −0.02, with z along the axis of Vzz; Ir2's d orbitals hold 8.22 electrons, and dxy + dx²−y² − (dxz + dyz)/2 − dz² is −0.05, with z along the axis of Vzz. These counts move charge from anions to cations, so they compare only between sites with like neighbours, and to about 0.03 electron. A positive imbalance makes Vzz more positive, but uneven p orbitals, which aren't counted, often outweigh it.", "The isomer shift is against Ir metal, from the density at the nucleus by a straight line that is fitted to the measured shifts of 7 sites. So few sites make the known error itself unsure, and five of them are complex ions, which we calculated in salts of our own choice."]}, "run_times": {"this_property": ["r²SCAN single point with electric field gradients (6 atoms, 4,332 k-points): 43 s on 4 vCPUs (Intel Xeon).", "r²SCAN single point with electric field gradients on a coarser k-mesh as a check (6 atoms, 2,250 k-points): 18 s on 4 vCPUs (Intel Xeon).", "r²SCAN single point (6 atoms, 972 k-points): 11 s on 4 vCPUs (AMD EPYC).", "Together these used 4.8 vCPU-minutes."]}}